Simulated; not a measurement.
{"formula": "Rb", "space_group": "Im-3m", "property": "relaxed structure and ground state", "method": {"name": "LAK", "program": "VASP 6.6.1", "in_general": "The crystal is relaxed with density functional theory in VASP, a plane-wave PAW code, using LAK, a meta-GGA functional, with spin. DFT starts from a learned potential's guess (PET-MAD or PET-OMat) where that lies near the starting structure, and from the starting structure too where the guess goes far. A few collinear magnetic orders are tried wherever a moment survives, and the relaxation keeps the starting symmetry unless such an order lowers it. All this is at 0 K, for perfectly ordered crystals, without zero-point energy, spin–orbit coupling, a Hubbard U or long-range dispersion forces. VASP gives the energies, forces and stresses, and our own optimiser moves the atoms and the cell, with the stress corrected for the finite cutoff."}, "structure": {"cell": {"a": 5.65}, "sites": [["Rb", "2a", 0, 0, 0]], "relaxed_in": "LAK", "starting_structure": "a measured one from the Crystallography Open Database", "before_relaxation": {"space_group": "Im-3m", "cell": {"a": 5.609}, "sites": [["Rb", "2a", 0, 0, 0]]}}, "values": {"volume_Å3_per_atom": 90.18, "density_g_per_cm3": 1.57, "formation_energy_eV_per_atom": 0.0, "band_gap_eV": 0.0, "magnetic_order": "none"}, "measured": ["Measured at 77 K: a = 5.609 Å (Kelly and Pearson, Canadian Journal of Physics, 1955; COD 9012877). The relaxed volume is 2.2% larger."], "notes_on_the_results": {"notes": ["Relaxed Rb: space group Im-3m, 1 atom in the primitive cell, 90.18 Å³ per atom, 1.57 g/cm³", "Neighbours: Rb has 8 Rb at 4.89 Å [cube].", "Formation energy: 0.000 eV per atom, from bcc Rb (space group Im-3m).", "Magnetism: no moments. Weak ones appear on a coarse mesh of k-points, but not on the finest.", "Band gap (LAK): none, so it is a metal. The density of states at the Fermi level, averaged over about 0.1 eV, is 0.81 per eV per atom."]}, "run_times": {"this_calculation": ["VASP, LAK single point, 3 runs (1 atom, light settings): from 20 s (8×8×8 k-mesh) to 38 s (8×8×8 k-mesh, spin-polarised) on 4 vCPUs (Intel Xeon), summing to 85 s.", "The learned potential PET-OMat, finite-difference Hessian to precondition DFT's relaxation, 5 runs (1 atom): 8 to 11 s each on 4 vCPUs (Intel Xeon), summing to 46 s.", "VASP, LAK relaxation, 5 runs (1 atom, 3 steps): from 1.7 min (11×11×11 k-mesh) to 3.5 min (11×11×11 k-mesh, spin-polarised) on 4 vCPUs (Intel Xeon), summing to 13 min.", "VASP, LAK single point with band energies (1 atom, 8×8×8 k-mesh, bands at 68 k-points): 55 s on 4 vCPUs (Intel Xeon).", "Together these used 65 vCPU-minutes."]}}